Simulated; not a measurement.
{"formula": "Ti4In2C", "space_group": "I4_1/amd", "property": "Bader charges", "method": {"name": "r²SCAN, with Bader's analysis of the density", "program": "our DFT code", "known_error": "In our tests on over 100 crystals, our DFT code's and VASP's mean charges of an element differed by 0.01 e in the median, and by about 0.3 e at most, in perchlorates, where our DFT code's match a calculation with all the electrons."}, "notes": ["Sites are numbered by element in the order of the structure's list, and are given only where an element's atoms differ by 0.05 e or more.", "A Bader charge is not an oxidation state: in a salt it's usually smaller, and in an alloy it also counts how the atoms share the space.", "Our own script averages the atoms' charges, and gives any maximum of the density on a bond between two like atoms of a non-metal or metalloid to those atoms.", "Electrons between the atoms, as in an electride, count as an atom's unless the density has a maximum there.", "The remaining notes are on the crystal's structure and ground state.", "r²SCAN can give a metal moments that are too large, or that the real one lacks, and can choose the wrong order."], "values": {"mean_charges_e": {"Ti": 1.19, "In": -1.22, "C": -2.3}, "charges_of_unlike_sites_e": {"Ti1": 1.29, "Ti2": 1.09}, "mean_basin_volumes_Å3": {"Ti": 11.9, "In": 26.4, "C": 14.0}}, "structure": {"origin_choice": 2, "cell": {"a": 4.208, "c": 25.806}, "sites": [["Ti", "8e", 0, 0.25, 0.1228], ["Ti", "8e", 0, 0.25, 0.7919], ["In", "8e", 0, 0.25, 0.2945], ["C", "4a", 0, 0.75, 0.125]], "relaxed_in": "r²SCAN", "starting_structure": "a calculated one, made by putting other elements into a structure from the Materials Project or the Crystallography Open Database and relaxing it with the learned potential PET-OMat"}, "ground_state": {"method": "r²SCAN", "program": "our DFT code", "energy_above_hull_meV_per_atom": 29, "magnetic_order": "ferromagnetic"}, "run_times": {"this_property": ["Our DFT code, r²SCAN single point with Bader charges (14 atoms, 400 k-points, spin-polarised): 28 s on 16 vCPUs (AMD EPYC)."]}}